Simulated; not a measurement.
{"step": "Ge–H + H′₂ → Ge–H′ + HH′", "site": "a dangling bond on Ge, backed by three O", "place": "3.7 Å into the amorphous GeO₂ from interface 2, Ge(001) under GeO₂", "stack": "GeO₂ on Ge(001)", "series": ["a molecule that takes the H off one passivated site (at H104, a dangling bond on Ge, backed by three O) in a stack of GeO₂ on Ge(001), by the molecule", "the step X–H + H′₂ → X–H′ + HH′ (X is the site's own atom), at the dangling bonds in a stack of GeO₂ on Ge(001)"], "model": "The clean cell has 193 atoms and is 11.4 × 11.4 Å in the plane. It repeats 18 Å of Ge and 11 Å of amorphous GeO₂, with no vacuum. In the plane the Ge has r²SCAN's lattice constant (a = 5.677 Å). The film is one small, fully bonded network of about 3.6 g/cm³, which stands in for the glass. The channel's atoms with one, two and three bonds to O number 4, 4 and 0 at interface 1, and 1, 4 and 3 at interface 2. The cell is one of 48 networks that were annealed by switching bonds under a model of springs, with six H atoms on chosen sorts of site. The learned potential PET-MAD relaxed the lowest, and r²SCAN chose among eight for a low energy, a clean gap, a small field in the channel and a usual density. The cell was aged until 47 anneals and pushes with PET-MAD proposed nothing that r²SCAN put 0.01 eV lower. r²SCAN then relaxed its atoms and its period. A real interface has many local structures, and this is only one.", "method": "Plane-wave PAW DFT in our DFT code, with waves that fade out about a cutoff of 510 eV and end at 561, the one k-point (¼, ¼, ¼) and 0.01 eV of Gaussian smearing. A model of springs sketched routes for this step, with its possible partners and the sides from which they meet. PET-MAD and another learned potential followed those, and proposed 3 routes. The meta-GGA r²SCAN took a single point at each one's top, and relaxed the ends of the lowest 2, with all atoms free in a fixed lattice. It ran a climbing-image nudged elastic band of five inner images on 1 of them. That path dipped under an end, so it was run again from the dip. The screened hybrid HSE06 then relaxed that route's ends and band again. The values in the double range-separated hybrid HISS are single points on HSE06's structures. The values in r²SCAN+rVV10 and the GGA RPBE are single points on r²SCAN's structures. The periodic images of each stage's fitted dipole are removed by this study's own model of layered dielectrics. Every functional's start, top and end were solved with a search for lower electronic states. This is one step at one site of one model, and another mechanism can be lower. The energies have no vibrations, tunnelling or temperature.", "known_errors": "Against 10 measured activation energies of H₂'s reaction with dangling bonds and of the H's loss, with zero-point terms, HSE06 was 0.35 eV off on average (16% of their size). That missed our marks, but beat predicting no change between like cases. The others' mean misses were: HISS 0.36 eV (17%), r²SCAN 0.39 eV (18%). At the Si and Ge of a channel, its barriers counted from H₂ in the gas were on average 0.33 eV too low (21%), and its energies to free an H atom 0.48 eV too high (18%). Some of the measured barriers count from H₂ dissolved in the oxide, which could move that first error by 0.1 eV (6%) either way. Those are all in Si, SiGe, SiC or SiO₂, and no other material's, passivant's or step's energy was checked. In 162 cases drawn at random, a wider search from another seed found a top over 0.1 eV lower in r²SCAN for 11, by up to 1.05 eV (65% of its barrier). In 124 cases, VASP's r²SCAN barrier on the same structures differed by 0.01 eV on average (0.9%).", "notes": ["In r²SCAN another route's end, with the products placed otherwise, lies 0.29 eV under this one's, so the barrier from there is that much higher."], "conventions": "The reaction energy is the end's less the start's. Each is this route's own local minimum, with the reactants or the products side by side, and their lowest form can lie well under it. Atoms keep their numbers in the clean stack, but for added ones and the site's own H, which follow those, and z runs across the layers. Each near atom is given in one periodic image, so a bond may cross the cell's edge. An IAO charge is an atom's charge in our DFT code's intrinsic atomic orbitals.", "bonds_in_HSE06": {"broken": ["Ge103–H194", "H195–H196"], "formed": ["Ge103–H195", "H194–H196"]}, "barrier_eV": {"HSE06": 3.26, "HISS": 3.42, "r²SCAN": 3.16, "r²SCAN+rVV10": 3.13, "RPBE": 3.32}, "reverse_barrier_eV": {"HSE06": 2.93, "HISS": 3.13, "r²SCAN": 2.86, "r²SCAN+rVV10": 2.85, "RPBE": 2.78}, "reaction_energy_eV": {"HSE06": 0.33, "HISS": 0.29, "r²SCAN": 0.29, "r²SCAN+rVV10": 0.28, "RPBE": 0.54}, "eV over the neutral passivated site alone and H₂ in the gas": {"start": {"HSE06": -0.01, "HISS": -0.02, "r²SCAN": -0.05, "r²SCAN+rVV10": -0.14, "RPBE": 0.08}, "top": {"HSE06": 3.25, "HISS": 3.39, "r²SCAN": 3.11, "r²SCAN+rVV10": 2.99, "RPBE": 3.4}, "end": {"HSE06": 0.32, "HISS": 0.26, "r²SCAN": 0.24, "r²SCAN+rVV10": 0.14, "RPBE": 0.62}}, "agreement_of_the_functionals": {"spread_of_the_barrier": "0.29 eV, or 9% of HSE06's barrier", "all_give_the_reaction_energy_one_sign": true}, "paths": {"HSE06": {"distance_along_it_angstrom": [0.0, 3.07, 5.8, 8.95, 11.76, 13.28, 15.72], "uncorrected_energy_eV": [0.0, 0.09, 0.26, 3.26, 0.37, 0.5, 0.33], "lengths_angstrom": {"Ge103–H194": [1.51, 1.52, 1.51, 1.76, 2.85, 3.12, 3.34], "Ge103–H195": [5.55, 4.43, 3.46, 1.79, 1.51, 1.51, 1.51], "H194–H196": [5.21, 3.53, 2.11, 1.13, 0.74, 0.74, 0.74], "H195–H196": [0.75, 0.74, 0.74, 1.06, 2.38, 2.25, 2.19]}}, "r²SCAN": {"distance_along_it_angstrom": [0.0, 2.07, 4.19, 8.7, 11.14, 14.06, 15.63], "uncorrected_energy_eV": [0.0, 0.05, 0.12, 3.16, 0.34, 0.32, 0.29], "lengths_angstrom": {"Ge103–H194": [1.51, 1.52, 1.51, 1.75, 2.89, 3.63, 3.32], "Ge103–H195": [5.53, 4.98, 3.9, 1.77, 1.52, 1.51, 1.51], "H194–H196": [5.2, 4.12, 3.03, 1.16, 0.74, 0.74, 0.74], "H195–H196": [0.74, 0.74, 0.74, 1.05, 2.41, 2.37, 2.21]}}}, "hydrogen's_vibrations_in_r²SCAN": {"moving_atoms_with_all_others_held": ["H194", "H195", "H196"], "harmonic_modes_per_cm": {"start": [99, 152, 179, 226, 421, 679, 706, 2192, 4380], "top": ["1779i", 366, 537, 749, 1201, 1284, 1602, 1823, 1910], "end": [203, 299, 389, 477, 605, 687, 745, 2205, 4404]}, "zero_point_energy_to_add_eV": {"barrier": {"H": 0.027, "D": 0.019}, "reverse_barrier": {"H": -0.034, "D": -0.024}, "reaction_energy": {"H": 0.061, "D": 0.043}}}, "rates": {"about": "Estimates as (kT/h) exp(−barrier/kT), with any zero-point term above, and with no entropy or tunnelling. They are for atoms that already lie as at that end, so the supply of a reactant isn't in them. A barrier under 0.15 eV has none, nor has a path with no top between its ends, or an end that is held or that lies over a dip. The isotope ratio is from the harmonic partition functions of the modes above. An error of 0.1 eV is a factor of 18 at 125 °C, and of 6 at 400 °C.", "forward at 125 °C": {"log10_per_second": {"HSE06": -28.7, "HISS": -30.7, "r²SCAN": -27.4, "r²SCAN+rVV10": -27.0, "RPBE": -29.4}, "spread_in_decades": 3.7, "rate_over_that_with_D_for_every_moving_H": 2.0}, "forward at 400 °C": {"log10_per_second": {"HSE06": -11.5, "HISS": -12.7, "r²SCAN": -10.7, "r²SCAN+rVV10": -10.5, "RPBE": -11.9}, "spread_in_decades": 2.2, "rate_over_that_with_D_for_every_moving_H": 2.0}, "reverse at 125 °C": {"log10_per_second": {"HSE06": -23.7, "HISS": -26.3, "r²SCAN": -22.9, "r²SCAN+rVV10": -22.7, "RPBE": -21.8}, "spread_in_decades": 4.5, "rate_over_that_with_D_for_every_moving_H": 2.4}, "reverse at 400 °C": {"log10_per_second": {"HSE06": -8.5, "HISS": -10.0, "r²SCAN": -8.0, "r²SCAN+rVV10": -7.9, "RPBE": -7.4}, "spread_in_decades": 2.6, "rate_over_that_with_D_for_every_moving_H": 2.2}}, "electrons_in_HSE06": {"gap of Ge, eV": 0.67, "start": {"iao_charges": {"H194": -0.09, "H195": 0.01, "H196": -0.01, "Ge103": 1.39}}, "top": {"iao_charges": {"H194": -0.17, "H195": -0.14, "H196": 0.17, "Ge103": 1.42}, "localised orbitals over the valence edge of Ge": [{"eV": -1.69, "spin": "both", "filling": 1.0, "largest_shares": {"H194": 0.13, "H195": 0.11, "O152": 0.04, "H196": 0.02}}]}, "end": {"iao_charges": {"H194": 0.01, "H195": -0.09, "H196": -0.01, "Ge103": 1.39}}}, "ends_in_HSE06": {"start": [{"atom": "H194", "bonds_angstrom": {"Ge103": 1.515}}, {"atom": "H195", "bonds_angstrom": {"H196": 0.746}}, {"atom": "H196", "bonds_angstrom": {"H195": 0.746}}, {"atom": "Ge103", "bonds_angstrom": {"H194": 1.515, "O177": 1.734, "O152": 1.75, "O142": 1.769}, "bond_angles_degrees": [101.2, 104.8, 108.5, 113.5, 113.8, 114.0]}], "end": [{"atom": "H194", "bonds_angstrom": {"H196": 0.742}}, {"atom": "H195", "bonds_angstrom": {"Ge103": 1.513}}, {"atom": "H196", "bonds_angstrom": {"H194": 0.742}}, {"atom": "Ge103", "bonds_angstrom": {"H195": 1.513, "O177": 1.734, "O152": 1.749, "O142": 1.769}, "bond_angles_degrees": [102.3, 104.9, 108.4, 112.5, 112.6, 115.0]}]}, "near_atoms_in_HSE06_angstrom": {"start": {"H196": [-4.16, 3.15, -0.33], "H195": [-4.04, 2.43, -0.15], "H194": [0.0, 0.01, -0.2], "Ge103": [0.01, -1.26, -1.03], "O149": [0.83, 2.04, 0.88], "O177": [0.93, -2.55, -0.33], "O142": [-1.6, -1.96, -1.31], "O160": [-0.92, 0.67, 2.63], "O152": [0.56, -1.02, -2.68], "O159": [-3.12, -0.31, 0.36], "Ge100": [-0.19, 2.24, 2.3], "Ge108": [-2.96, -0.87, -1.28], "O157": [-2.56, 0.55, -2.19], "O143": [1.29, -2.42, 2.52], "Ge130": [1.99, -2.88, 0.98], "Ge114": [1.72, 0.09, -3.29], "Ge116": [1.69, 3.32, 0.06], "O189": [3.12, 0.01, -2.25], "O140": [2.78, 2.54, -1.03], "O176": [-1.44, 3.35, 1.77], "O169": [3.51, -2.12, 0.56], "O179": [3.61, -0.32, 2.59], "O180": [4.61, 0.54, 0.1], "Ge120": [4.47, -0.82, 1.16], "Ge111": [-2.59, 4.44, 2.53], "O105": [5.21, 1.89, -2.29], "O184": [-4.06, 3.5, 2.8], "H106": [-5.52, 2.43, -1.81], "O173": [-3.13, 5.63, 1.36], "O136": [-4.86, 5.18, -1.96]}, "top, those over 0.1 Å from the start": {"H196": [0.0, 0.0, 0.0], "H195": [0.4, 0.43, -0.88], "H194": [-0.41, -0.86, 0.6], "O177": [1.22, -2.42, -0.49], "O152": [0.48, -1.11, -2.75], "O143": [1.19, -2.41, 2.45], "Ge114": [1.62, 0.06, -3.3], "O169": [3.63, -2.29, 0.78], "O180": [4.51, 0.47, 0.07], "H106": [-5.7, 2.56, -1.88]}, "end, those over 0.1 Å from the start": {"H196": [1.48, 0.1, 1.16], "H195": [-0.11, 0.05, -0.35], "H194": [1.49, -0.38, 1.72], "O149": [0.73, 2.13, 0.82], "O142": [-1.63, -1.95, -1.42], "O179": [3.69, -0.49, 2.66], "O180": [4.48, 0.57, 0.17], "H106": [-5.64, 2.61, -1.82]}}, "run_times": ["r²SCAN relaxation in our DFT code (193 atoms): 119 s on 16 vCPUs (AMD EPYC).", "r²SCAN single point with a search for lower states in our DFT code, 4 runs (193 to 195 atoms): 159 to 252 s each on 16 vCPUs (AMD EPYC, AMD EPYC 9R45, Intel Xeon).", "sketches of the reaction's routes from a model of springs: 6 s on 2 vCPUs (Intel Xeon).", "searches for saddles and their ends with a learned potential, and not DFT (195 atoms): 129 s on one shared H100.", "r²SCAN single point in our DFT code, 3 runs (195 atoms): 83 to 176 s each on 16 vCPUs (Intel Xeon).", "r²SCAN relaxation of a reaction's end in our DFT code, 8 runs (195 atoms): 121 to 559 s each on 16 vCPUs (AMD EPYC, AMD EPYC 9755, AMD EPYC 9R45, Intel Xeon).", "search of the reaction's routes with the learned potential PET-MAD (195 atoms): 927 s on 16 vCPUs (AMD EPYC).", "r²SCAN elastic band in our DFT code, 2 runs (195 atoms): 1,366 to 1,570 s each on 32 vCPUs (Intel Xeon).", "HSE06 relaxation in our DFT code (193 atoms): 317 s on 32 vCPUs (AMD EPYC).", "HSE06 single point with a search for lower states in our DFT code (193 atoms): 48 s on one H200.", "HSE06 relaxation of a reaction's end in our DFT code, 2 runs (195 atoms): 18 s each on one H100.", "HSE06 elastic band in our DFT code (195 atoms): 168 s on one H100.", "HSE06 single point with a search for lower states in our DFT code, 3 runs (195 atoms): 43 to 44 s each on one H100.", "HISS single point with a search for lower states in our DFT code, 3 runs (195 atoms): 57 to 58 s each on one H100.", "HISS single point with a search for lower states in our DFT code (193 atoms): 60 s on one H200.", "RPBE single point with a search for lower states in our DFT code, 4 runs (193 to 195 atoms): 150 to 238 s each on 16 vCPUs (AMD EPYC, AMD EPYC 9755, Intel Xeon, Intel Xeon 6975P-C).", "r²SCAN+rVV10 single point with a search for lower states in our DFT code, 4 runs (193 to 195 atoms): 226 to 414 s each on 16 vCPUs (AMD EPYC, Intel Xeon).", "r²SCAN displacements of hydrogen in our DFT code, 3 runs (195 atoms): 864 to 1,827 s each on 16 vCPUs (AMD EPYC, AMD EPYC 9755)."]}